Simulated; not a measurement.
{"material": "amorphous SiO₂/largely crystalline HfO₂ with an oxide layer of 75% Ta and 25% V", "family": "dipole layers between amorphous silica and largely crystalline hafnia", "design": {"dopant": "Ta", "codopant": "V", "share": 25}, "added_cations_1e14_per_cm2": {"Ta": 5.44, "V": 1.81}, "method": "Learned potentials made this structure. NEP89 quenched the two films, and PET-MAD relaxed them, and then, with every mass set to 25 u, melted the middle of the stack at 5000 K, held it at 3200 K for 4.5 ps, cooled it to 1400 K in 9 ps and then to 100 K, and relaxed it. r²SCAN at 500 eV (PAW, Γ point, dipole correction) then relaxed it for up to 12 steps, towards 0.12 eV/Å. Atoms tagged 0 stayed where the potentials put them, and those tagged 2 moved as one body. The undoped stacks' and crystalline oxides' values were calculated beforehand in the DFT code, with the same PAW files. A threshold shift is the vacuum step of a blank, which is the same stack with a layer of HfO₂, less this stack's.", "check_against_measurements": "This method missed its check: for six elements, differences between mean shifts were 0.32 V off, where 0.25 was allowed and predicting no change gives 0.44. That supports a large change's direction, and not its size. The other quantities are unchecked. No measured shift was compared for V.", "limits": "There is no silicon channel, gate metal or fixed charge, and the layer was put at the interface by hand. The potentials have no explicit long-range electrostatics. PET-MAD's energies favour large dipoles more than r²SCAN's do, so it probably exaggerates differences between layers. The slab's free faces can set its gap. The melt's height is fixed by an assumed volume for each oxide, which the added thickness mostly repeats.", "note": "This is one small glass. Its step scatters from glass to glass by 0.6 to 1.2 V, depending on the layer, so only the mean of many is a prediction. A state's shares are as the DFT code divides it among the atoms, and another division would give other shares.", "zero_of_the_shifts": "The blank only adds HfO₂ to HfO₂, which should shift nothing, yet its vacuum step lies 0.26 ± 0.05 V from that of the stack with no layer, for an unknown cause. So the zero of these shifts is unsure by about that much, and those from the blank were mostly more negative than the measured ones. This layer's mean shift is negative from the blank and positive from the stack with no layer, so the calculation doesn't show which way it moves a threshold.", "threshold_shift_of_all_cells_V": {"mean": -0.199, "standard_error": 0.051, "cells": 126, "mean_from_the_stack_with_no_layer": 0.058}, "r2SCAN": {"vacuum_step_hafnia_less_silica_eV": -2.225, "slab_gap_eV": 1.559, "highest_filled_state_shares": {"O": 0.95, "Si": 0.02, "Hf": 0.0, "Ta": 0.02, "V": 0.0}, "lowest_empty_state_shares": {"O": 0.25, "Si": 0.0, "Hf": 0.04, "Ta": 0.0, "V": 0.71}, "threshold_shift_V": 0.523, "largest_force_left_eV_per_angstrom": 0.097, "dopants": {"Ta": {"effective_coordination_number": 4.63, "oxygen_bond_angstrom": 1.917, "share_of_its_oxygens_on_Si": 0.38, "share_of_its_oxygens_on_Hf": 0.42}, "V": {"effective_coordination_number": 3.78, "oxygen_bond_angstrom": 1.736, "share_of_its_oxygens_on_Si": 0.0, "share_of_its_oxygens_on_Hf": 0.67}}, "Si_O_Si_bridges": 41, "oxygens_on_one_Si": 14, "O_O_bonds": 0}, "structure_from_the_learned_potentials": {"cell_angstrom": [10.5, 10.5, 30.0], "elements": "O O O O O Si Si Si Si O Si Si O O O O O O O O Si Si O O Si Si O O O O Si O O Si Si O O Si O O Si Si Si Si O Si O O O O O O Si Si O O O Si O O O O O Si O O O O O Si O O Hf O Hf Hf Hf Hf O O O O O O O O O O O Hf O O O O O O O O O O O O O O Hf Hf Hf O O O O O Hf Hf Hf O O O O O Hf Hf Hf Hf Hf Hf O Hf O Hf Hf O O O O O Hf Hf O O Hf O O O O O Ta V Ta O O O Ta O O O Ta V Ta O O O O O Ta O O O O O O O", "tags": "0110100111100100111001010110001111000011111110111000011100000000001110012211112111212112212221211212122112122121212112121221222211221111212221121111111111111111111111111111", "positions_angstrom": [[1.5, 6.109, 8.747], [1.238, 5.441, 14.103], [8.268, 9.04, 11.581], [9.453, 1.032, 5.42], [0.868, 3.302, 17.281], [4.208, 8.184, 6.426], [9.647, 2.476, 6.215], [9.961, 4.173, 10.616], [9.371, 7.841, 11.605], [4.249, 1.118, 11.368], [7.175, 3.887, 9.648], [3.072, 6.487, 8.614], [7.533, 4.379, 8.117], [1.038, 3.761, 10.64], [8.498, 3.562, 5.802], [2.8, 2.696, 7.74], [2.14, 1.177, 10.021], [10.493, 0.839, 16.658], [3.98, 7.788, 12.572], [9.347, 2.106, 7.778], [7.524, 4.675, 6.53], [1.307, 1.826, 16.854], [7.769, 8.031, 7.859], [2.18, 0.764, 12.818], [6.704, 9.218, 7.889], [0.028, 6.676, 9.072], [8.471, 6.517, 11.497], [3.265, 4.152, 5.655], [8.193, 6.123, 6.146], [9.105, 8.671, 5.619], [2.764, 0.41, 11.332], [7.512, 4.402, 12.878], [8.948, 0.249, 9.889], [8.231, 4.24, 14.319], [9.963, 10.041, 5.932], [0.976, 9.902, 5.412], [5.645, 8.907, 6.704], [2.952, 1.328, 8.604], [6.638, 0.687, 10.948], [2.602, 9.271, 11.086], [7.199, 5.688, 11.963], [2.978, 7.68, 11.319], [7.59, 9.988, 10.478], [2.699, 1.875, 13.918], [9.742, 5.346, 9.502], [2.338, 2.895, 6.183], [8.377, 3.177, 17.2], [3.685, 6.959, 10.048], [5.976, 2.766, 9.672], [3.351, 7.867, 7.779], [0.69, 3.065, 6.051], [9.98, 10.101, 7.554], [4.397, 5.188, 6.294], [5.36, 1.336, 10.192], [6.476, 9.162, 9.532], [4.218, 1.535, 14.417], [5.934, 4.643, 6.09], [2.359, 10.478, 6.028], [3.961, 5.355, 7.862], [3.424, 9.337, 5.606], [2.252, 0.192, 7.66], [2.692, 1.472, 5.433], [4.458, 0.77, 8.868], [8.807, 7.499, 6.752], [10.143, 7.243, 7.616], [4.354, 6.725, 5.679], [10.323, 7.794, 10.253], [6.572, 5.101, 10.58], [8.576, 3.334, 10.336], [9.003, 0.622, 8.336], [7.481, 0.161, 7.906], [1.943, 6.466, 11.722], [3.761, 5.097, 24.159], [4.911, 3.346, 24.584], [7.937, 8.535, 20.448], [5.258, 3.128, 19.381], [5.218, 7.078, 19.035], [8.158, 1.551, 20.485], [10.161, 3.355, 24.588], [1.63, 10.371, 20.834], [6.683, 6.629, 17.278], [1.26, 3.242, 20.954], [2.469, 3.353, 24.534], [9.795, 1.628, 19.118], [5.232, 5.097, 22.77], [9.19, 5.431, 14.772], [6.942, 4.472, 15.332], [5.231, 8.598, 22.767], [10.158, 10.354, 24.582], [5.484, 10.459, 19.071], [7.716, 10.353, 24.533], [7.758, 8.602, 22.576], [5.232, 1.6, 22.765], [4.264, 1.331, 19.953], [2.467, 10.35, 24.53], [6.664, 10.295, 20.919], [0.036, 6.621, 17.397], [2.511, 1.605, 22.575], [6.861, 1.163, 15.382], [2.509, 8.604, 22.57], [9.154, 10.173, 20.318], [4.908, 10.349, 24.58], [4.906, 6.847, 24.582], [6.477, 6.988, 20.864], [9.845, 3.634, 18.54], [1.097, 10.355, 23.057], [2.316, 1.683, 20.193], [7.76, 5.101, 22.578], [10.157, 6.851, 24.584], [3.345, 3.667, 19.609], [7.715, 6.856, 24.533], [9.037, 8.28, 18.567], [6.35, 3.349, 23.058], [10.06, 10.216, 18.429], [1.1, 3.356, 23.059], [0.974, 8.551, 18.935], [4.239, 8.983, 19.765], [7.761, 1.604, 22.577], [8.36, 10.227, 17.199], [7.718, 3.353, 24.534], [2.172, 5.082, 20.466], [3.759, 8.598, 24.156], [9.01, 8.602, 24.161], [7.726, 5.185, 20.448], [6.346, 6.849, 23.058], [9.013, 5.101, 24.162], [2.465, 6.854, 24.526], [3.764, 1.599, 24.158], [1.243, 6.93, 20.977], [10.476, 6.898, 14.703], [6.348, 10.35, 23.058], [10.481, 8.604, 22.771], [6.466, 3.381, 20.986], [8.911, 3.5, 20.439], [0.539, 5.237, 19.305], [6.597, 8.693, 18.781], [9.013, 1.604, 24.162], [2.441, 8.498, 20.444], [10.483, 1.608, 22.771], [2.51, 5.099, 22.573], [1.095, 6.853, 23.054], [8.927, 2.785, 14.519], [3.555, 6.537, 20.058], [10.481, 5.103, 22.769], [5.991, 5.126, 19.202], [1.952, 1.811, 15.372], [1.474, 4.734, 12.419], [10.428, 7.006, 18.939], [7.028, 4.57, 17.179], [3.816, 9.198, 15.172], [1.673, 7.627, 15.686], [9.004, 7.875, 15.8], [5.304, 7.974, 13.84], [1.916, 1.123, 18.233], [5.558, 3.452, 17.432], [6.751, 1.612, 19.073], [8.781, 1.141, 15.516], [3.33, 7.736, 15.943], [5.287, 0.231, 15.237], [9.168, 10.478, 14.317], [5.004, 0.179, 17.149], [3.866, 7.517, 17.546], [6.326, 8.756, 15.621], [5.655, 9.783, 13.511], [7.651, 8.33, 16.877], [6.394, 6.769, 12.909], [10.059, 4.63, 12.224], [2.552, 3.304, 13.15], [10.2, 7.81, 12.984], [9.071, 6.798, 20.5], [8.47, 5.213, 18.521], [4.34, 6.684, 15.028]]}, "structure_after_r2SCAN": {"cell_angstrom": [10.5, 10.5, 30.0], "elements": "O O O O O Si Si Si Si O Si Si O O O O O O O O Si Si O O Si Si O O O O Si O O Si Si O O Si O O Si Si Si Si O Si O O O O O O Si Si O O O Si O O O O O Si O O O O O Si O O Hf O Hf Hf Hf Hf O O O O O O O O O O O Hf O O O O O O O O O O O O O O Hf Hf Hf O O O O O Hf Hf Hf O O O O O Hf Hf Hf Hf Hf Hf O Hf O Hf Hf O O O O O Hf Hf O O Hf O O O O O Ta V Ta O O O Ta O O O Ta V Ta O O O O O Ta O O O O O O O", "tags": "0110100111100100111001010110001111000011111110111000011100000000001110012211112111212112212221211212122112122121212112121221222211221111212221121111111111111111111111111111", "positions_angstrom": [[1.5, 6.109, 8.747], [1.024, 5.418, 14.077], [8.206, 9.067, 11.568], [9.453, 1.032, 5.42], [0.49, 3.262, 17.197], [4.208, 8.184, 6.426], [9.647, 2.476, 6.215], [9.821, 4.173, 10.595], [9.262, 7.837, 11.555], [4.171, 1.044, 11.375], [7.054, 3.907, 9.611], [3.072, 6.487, 8.614], [7.533, 4.379, 8.117], [0.873, 3.689, 10.67], [8.498, 3.562, 5.802], [2.8, 2.696, 7.74], [2.098, 1.207, 9.99], [10.131, 0.813, 16.541], [3.721, 7.805, 12.571], [9.347, 2.106, 7.778], [7.524, 4.675, 6.53], [0.944, 1.795, 16.744], [7.769, 8.031, 7.859], [1.997, 0.733, 12.746], [6.704, 9.218, 7.889], [0.013, 6.66, 9.062], [8.321, 6.543, 11.421], [3.265, 4.152, 5.655], [8.193, 6.123, 6.146], [9.105, 8.671, 5.619], [2.66, 0.388, 11.288], [7.28, 4.438, 12.745], [8.918, 0.277, 9.894], [7.942, 4.235, 14.201], [9.963, 10.041, 5.932], [0.976, 9.902, 5.412], [5.645, 8.907, 6.704], [2.952, 1.328, 8.604], [6.596, 0.721, 10.948], [2.456, 9.264, 10.999], [7.02, 5.74, 11.834], [2.806, 7.675, 11.262], [7.548, 10.027, 10.468], [2.434, 1.855, 13.858], [9.702, 5.339, 9.468], [2.338, 2.895, 6.183], [7.997, 3.156, 17.063], [3.634, 6.951, 10.07], [5.86, 2.789, 9.694], [3.351, 7.867, 7.779], [0.69, 3.065, 6.051], [9.98, 10.101, 7.554], [4.397, 5.188, 6.294], [5.296, 1.336, 10.214], [6.45, 9.181, 9.526], [3.938, 1.547, 14.386], [5.934, 4.643, 6.09], [2.359, 10.478, 6.028], [3.961, 5.355, 7.862], [3.424, 9.337, 5.606], [2.252, 0.192, 7.66], [2.692, 1.472, 5.433], [4.458, 0.77, 8.868], [8.807, 7.499, 6.752], [10.143, 7.243, 7.616], [4.354, 6.725, 5.679], [10.252, 7.778, 10.236], [6.415, 5.174, 10.442], [8.429, 3.358, 10.337], [9.003, 0.622, 8.336], [7.481, 0.161, 7.906], [1.774, 6.459, 11.65], [3.294, 5.084, 24.016], [4.444, 3.333, 24.441], [7.51, 8.508, 20.329], [4.829, 3.104, 19.211], [4.806, 7.053, 18.925], [7.712, 1.52, 20.343], [9.694, 3.343, 24.445], [1.183, 10.358, 20.703], [6.332, 6.604, 17.147], [0.815, 3.227, 20.814], [2.002, 3.341, 24.392], [9.38, 1.606, 19.005], [4.765, 5.085, 22.627], [8.917, 5.383, 14.719], [6.62, 4.474, 15.178], [4.764, 8.586, 22.624], [9.691, 10.342, 24.44], [5.058, 10.424, 18.958], [7.249, 10.34, 24.39], [7.291, 8.59, 22.433], [4.766, 1.588, 22.622], [3.834, 1.309, 19.806], [2.0, 10.338, 24.387], [6.226, 10.283, 20.792], [-0.275, 6.597, 17.296], [2.044, 1.593, 22.432], [6.531, 1.17, 15.343], [2.042, 8.592, 22.428], [8.712, 10.145, 20.181], [4.442, 10.337, 24.437], [4.439, 6.835, 24.44], [6.032, 6.971, 20.742], [9.437, 3.601, 18.424], [0.63, 10.343, 22.914], [1.894, 1.672, 20.077], [7.293, 5.089, 22.435], [9.69, 6.839, 24.441], [2.916, 3.636, 19.488], [7.248, 6.843, 24.39], [8.658, 8.227, 18.459], [5.883, 3.337, 22.915], [9.681, 10.206, 18.324], [0.633, 3.343, 22.916], [0.58, 8.547, 18.8], [3.835, 8.947, 19.675], [7.294, 1.592, 22.434], [8.02, 10.194, 17.095], [7.252, 3.34, 24.392], [1.748, 5.058, 20.325], [3.292, 8.586, 24.013], [8.543, 8.59, 24.018], [7.294, 5.158, 20.31], [5.879, 6.836, 22.916], [8.546, 5.089, 24.019], [1.998, 6.842, 24.383], [3.298, 1.586, 24.016], [0.793, 6.926, 20.814], [10.212, 6.84, 14.654], [5.881, 10.338, 22.915], [10.014, 8.592, 22.628], [5.991, 3.361, 20.844], [8.452, 3.468, 20.306], [0.098, 5.203, 19.206], [6.206, 8.669, 18.657], [8.546, 1.592, 24.019], [2.015, 8.489, 20.306], [10.016, 1.595, 22.628], [2.043, 5.087, 22.43], [0.628, 6.841, 22.912], [8.601, 2.766, 14.395], [3.115, 6.518, 19.912], [10.014, 5.091, 22.626], [5.575, 5.106, 19.064], [1.618, 1.775, 15.277], [1.303, 4.736, 12.384], [10.036, 6.986, 18.83], [6.649, 4.556, 17.024], [3.499, 9.195, 15.067], [1.384, 7.615, 15.6], [8.675, 7.829, 15.7], [5.102, 7.955, 13.755], [1.519, 1.068, 18.124], [5.168, 3.452, 17.273], [6.327, 1.585, 18.927], [8.442, 1.131, 15.396], [3.046, 7.724, 15.804], [4.986, 0.208, 15.149], [8.794, 10.463, 14.194], [4.621, 0.122, 17.046], [3.529, 7.531, 17.425], [6.009, 8.754, 15.533], [5.403, 9.786, 13.432], [7.326, 8.291, 16.782], [6.189, 6.809, 12.766], [9.889, 4.685, 12.187], [2.339, 3.287, 13.123], [10.054, 7.78, 12.955], [8.622, 6.768, 20.397], [8.073, 5.193, 18.396], [4.114, 6.678, 14.938]]}, "run_times": ["melt and quench of 2 cells with the learned potential PET-MAD, 64 runs (172 atoms): 2,149 to 5,078 s each on 4 vCPUs (AMD EPYC, Intel Xeon).", "r²SCAN relaxation, 128 runs (172 atoms): 144 to 738 s each on 16 vCPUs (AMD EPYC, Intel Xeon).", "HSE06 single point, 4 runs (172 atoms): 580 to 1,245 s each on 16 vCPUs (AMD EPYC, Intel Xeon)."]}